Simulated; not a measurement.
{"formula": "LaS", "space_group": "Fm-3m", "property": "the optical frequencies, with the atoms that move in each", "method": {"name": "lattice dynamics at Γ, starting from the crystal as relaxed in HSE06+D3", "program": "our DFT code", "run_in": "HSE06+D3", "as_run": ["Our DFT code calculated the vibrations at Γ from displacements in HSE06+D3, for the relaxed crystal. No second code here has checked a metal's vibrations in a hybrid."], "in_general": "The harmonic frequencies at the zone centre of the primitive cell are calculated in the ground state's own method and magnetic order, for a metal or an insulator. They leave out the longitudinal shift, anharmonicity and the rest of the zone, so they can't show that a crystal is stable. Against 15 or more crystals' measurements, r²SCAN's and HSE06's highest frequency was typically 2 or 3% off, more if soft. Our DFT code gives the force constants, or VASP the forces on displaced atoms, from which our own scripts take them. The scripts impose the crystal's symmetry and the acoustic sum rule, and find the modes."}, "notes": ["Our DFT code calculated the vibrations at Γ from displacements in HSE06+D3, for the relaxed crystal. No second code here has checked a metal's vibrations in a hybrid."], "structure": {"cell": {"a": 5.771}, "sites": [["La", "4a", 0, 0, 0], ["S", "4b", 0.5, 0.5, 0.5]], "relaxed_in": "HSE06+D3", "starting_structure": "a measured one from the Crystallography Open Database"}, "values": {"lowest_optical_vibration_at_Γ_in_cm⁻¹": 286, "highest_vibration_at_Γ_without_the_longitudinal_shift_in_cm⁻¹": 286}, "notes_on_the_results": {"notes": ["Optical vibrations at Γ in cm⁻¹: 286 (×3). Its kinetic energy is 81% S and 19% La.", "Each element's frequency in cm⁻¹, if one of its atoms moved in every primitive cell, all in step, with the other atoms held, as a root mean square over sites and directions: La 124 and S 258. The root mean square of all the frequencies at Γ, with the three acoustic ones as zero, is 202 cm⁻¹."]}, "run_times": {"this_calculation": ["Our DFT code, HSE06+D3 finite-difference Γ-point phonons with their ground state (2 atoms, 16×16×16 k-mesh): 69 s on 32 vCPUs (AMD EPYC).", "Our DFT code, r²SCAN+rVV10 single point with band energies (2 atoms, 1,024 k-points, bands at 145 k-points): 4 s on 4 vCPUs (AMD EPYC).", "Together these used 37 vCPU-minutes."]}}